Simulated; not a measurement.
{"property": "hyperfine couplings of a paramagnetic defect, as ESR and ENDOR would see them", "host": "Hf₀.₅Zr₀.₅O₂ in hafnia's polar orthorhombic form, with Hf and Zr in alternate (001) planes", "formula": "HfZrO4", "defect": "Al on a site of Zr next to N on a site of O", "symbol": "Al_Zr–N_O", "charge": 3, "spin_S": "1/2", "lies_on": "site 1 of O's 4 kinds (1 Hf and 2 Zr at a mean 2.11 Å in the crystal)", "method": "Every coupling is calculated by DFT, and not measured, in the plane-wave PAW program VASP 6.6.1 (a patched build), with the tensors as in Szász, Hornos, Marsman and Gali (Phys. Rev. B 88, 075202). Each is under its method's name: the screened hybrid HSE06; DD-PBE0, an unscreened hybrid with a share of 1/ε∞ = 0.205 of exact exchange (with ε∞ from r²SCAN in our DFT code); the meta-GGA r²SCAN; or the GGA PBEsol. With less exact exchange a trapped carrier tends to spread further. The cell has 144 sites, on r²SCAN's lattice from our DFT code, with the Γ point alone, a cutoff of 400 eV and the PAW files Al_GW, Hf_sv, N, O and Zr_sv_GW. The starting structure and the spin came from an earlier search over sites, shapes and spins, in r²SCAN and HSE06 in our DFT code. HSE06 relaxed it at that spin, aiming at forces under 0.05 eV/Å. Each method was then made self-consistent at that one structure and spin, from HSE06's orbitals. The contact term includes VASP's perturbative term for the core's polarisation at N and O, which VASP finds with a GGA's potential in every method. It leaves out the frozen core's polarisation at Al, Hf and Zr. No quadrupole coupling is given for Hf, as the field gradient there depends too much on the PAW file or on spin–orbit coupling. The calculation is scalar-relativistic, with no spin–orbit coupling, and so has no g shift and no orbital term. It has no vibrations either. Nuclear spins, moments and abundances are from EasySpin's table, after Stone (IAEA INDC(NDS)-0658 and 0650).", "lab_check": "For nuclei other than transition-metal guests' own, the method passed its check against 73 measured couplings of 45 centres: HSE06's median error in a coupling's size was 7%, with 65 within 30%. DD-PBE0's was 7%, r²SCAN's 10% and PBEsol's 19%. HSE06's median error in 16 measured quadrupole couplings' sizes was 8%, and 58 of 71 centres had the point group of their source's model. Signs weren't checked, and many of the measured values were read from abstracts or from others' tables. Another 8 measured centres have no finished calculation.", "known_error": "In tests in HSE06 on a few centres, the largest coupling of the atom with the most spin changed by up to 7% in a cell twice as large (5 centres, in SiC, AlN, Si₃N₄ and HfO₂), by up to 3% with a higher cutoff and finer grids (9 centres), and by under 1% when relaxed further (10). In the first two of those tests, weaker couplings changed by up to 11% and 6%. All of those were at the Γ point. For five more centres in smaller cells of InGaZnO₄, In₂O₃ and ZnO, three of them at a mean-value point, the higher cutoff and finer grids changed none by over 4%. In narrower gaps the spin reaches further, and the errors are larger: for Se⁺ in Si, in PBEsol, 512 sites on a mesh changed the nearest Si's coupling by about 20%, and a weaker one by over a factor of two. Each PAW file was tested on a few small radicals or free ions, against all-electron X2C in PySCF in the same functional, with the coupling's operator by our own code. Each isotope below has VASP's error in a for the worst test with s-like spin, and for the worst with pure p or d spin, whose a comes from polarisation alone, where there was such a test. Those errors are percentages of the all-electron HSE06 value, and a positive one lies on the side away from zero. With p or d spin, much of r²SCAN's and PBEsol's difference from HSE06 in a is this error in the core's treatment, so b and the atoms' spins compare the functionals more fairly. The field gradients weren't tested in that way. Quadrupole couplings of B, Zn, Ga, Ge and In may be somewhat off. Searching 61 defects again, with three times the random moves, found a lower state at 7 of their 183 stable charges (4%).", "definitions": "Couplings are for H = S·A·I, with the state's whole spin S, and include the sign of the isotope's magnetic moment. The isotropic part a is the contact term. The axial part b is half of the dipolar principal value of largest size, so an axial tensor has a + 2b along its axis and a − b across it. At g = 2, 28.0 MHz splits a line by 1 mT. Vzz is the electric field gradient's principal value of largest size, and η is |Vxx − Vyy|/|Vzz|. In the methods other than HSE06, b and Vzz are from the principal values whose axes lie nearest to HSE06's. An atom's spin is the net spin, in electrons, of all the space that is nearer to it than to any other atom, so a vacancy's is shared among its neighbours. The parts by angular momentum are those within its PAW sphere, which misses much of a diffuse orbital and can take in some of a neighbour's. Places are in Å from the defect's middle. They and the axes are in the Cartesian frame of the primitive cell below. A small v is a vacancy.", "notes": ["The quadrupole coupling of Al may be somewhat too small, through its PAW file.", "A small a of Zr is rough, and wasn't used in finding the point group. The couplings were calculated with VASP's fine grid doubled. "], "structure_in_HSE06": {"in_words": "One Al lies 0.99 Å from a 7-fold site of Zr, with 4 O at 1.79 to 1.90 Å, 1 N at 1.94 Å, 1 Hf at 2.92 Å and 1 Zr at 2.92 Å. One N lies between the sites, with 2 O at 1.32 to 1.35 Å and 1 Al at 1.94 Å. A 3-fold site of O is empty, 2.85 Å from the Al and 1.85 Å from the N. Those two atoms are 1.94 Å apart.", "atoms_as_element_x_y_z_spin": ["Al -0.02 1.50 0.14 0.02", "N -0.66 -0.32 0.40 0.58", "O -1.75 -0.56 -0.30 0.22", "O -0.82 -0.60 1.71 0.12", "O 1.19 1.61 1.45 0.00", "O -1.24 1.91 -1.13 0.00", "O 1.38 1.53 -1.08 0.00", "O -1.35 1.96 1.42 0.01", "O 1.37 -3.19 -1.07 0.00", "Hf 0.10 -2.26 -2.52 0.00", "Zr 2.63 -2.20 0.29 0.00", "O 0.60 3.74 -0.43 0.00", "O 3.20 -0.49 -0.57 0.00", "O 1.81 -1.14 1.92 0.00", "O -1.23 -3.10 -1.10 0.00", "O 1.83 -1.14 -3.07 0.00", "Zr 2.53 2.91 0.21 0.00", "Hf 0.17 2.90 -2.41 0.00", "O -0.74 -0.48 -3.00 0.00"]}, "spin_on_all_atoms_by_element": {"HSE06": {"Al": 0.02, "Hf": 0.02, "N": 0.58, "O": 0.38, "Zr": 0.0}, "DD-PBE0": {"Al": 0.02, "Hf": 0.02, "N": 0.57, "O": 0.39, "Zr": 0.0}, "r²SCAN": {"Al": 0.01, "Hf": 0.02, "N": 0.56, "O": 0.4, "Zr": 0.0}, "PBEsol": {"Al": 0.02, "Hf": 0.02, "N": 0.52, "O": 0.43, "Zr": 0.01}}, "isotopes": {"¹⁴N": {"I": "1", "γ/2π_MHz/T": 3.078, "Q_barn": 0.02044, "natural_abundance_percent": 99.632, "tests_on_radicals": {"with s-like spin": {"all_electron_a_in_HSE06_MHz": 127, "VASP's_error_percent": {"HSE06": 2, "r²SCAN": 13, "PBEsol": 5}}, "with pure p spin": {"all_electron_a_in_HSE06_MHz": 26.2, "VASP's_error_percent": {"HSE06": 6, "r²SCAN": 67, "PBEsol": 22}}, "VASP's_error_in_b_in_HSE06_percent": 3}}, "²⁷Al": {"I": "5/2", "γ/2π_MHz/T": 11.103, "Q_barn": 0.1466, "natural_abundance_percent": 100.0, "tests_on_radicals": {"with s-like spin": {"all_electron_a_in_HSE06_MHz": 640, "VASP's_error_percent": {"HSE06": -1, "r²SCAN": -5, "PBEsol": 0}}, "with pure p spin": {"all_electron_a_in_HSE06_MHz": -118, "VASP's_error_percent": {"HSE06": 4, "r²SCAN": 11, "PBEsol": -4}}, "VASP's_error_in_b_in_HSE06_percent": 0}}, "¹⁷O": {"I": "5/2", "γ/2π_MHz/T": -5.774, "Q_barn": -0.0256, "natural_abundance_percent": 0.038, "tests_on_radicals": {"with s-like spin": {"all_electron_a_in_HSE06_MHz": -275, "VASP's_error_percent": {"HSE06": 3, "r²SCAN": 15, "PBEsol": 6}}, "with pure p spin": {"all_electron_a_in_HSE06_MHz": -58.8, "VASP's_error_percent": {"HSE06": 5, "r²SCAN": 69, "PBEsol": 19}}, "VASP's_error_in_b_in_HSE06_percent": 2}}, "¹⁷⁷Hf": {"I": "7/2", "γ/2π_MHz/T": 1.728, "Q_barn": 3.37, "natural_abundance_percent": 18.6, "tests_on_radicals": {"with pure d spin": "none", "with s-like spin": {"all_electron_a_in_HSE06_MHz": 511, "VASP's_error_percent": {"HSE06": 10, "r²SCAN": 10, "PBEsol": 12}}, "VASP's_error_in_b_in_HSE06_percent": -7}}, "⁹¹Zr": {"I": "5/2", "γ/2π_MHz/T": -3.975, "Q_barn": -0.176, "natural_abundance_percent": 11.22, "tests_on_radicals": {"with pure d spin": {"all_electron_a_in_HSE06_MHz": 241, "VASP's_error_percent": {"HSE06": 16, "r²SCAN": 58}}, "with s-like spin": {"all_electron_a_in_HSE06_MHz": -255, "VASP's_error_percent": {"HSE06": -12, "r²SCAN": -9, "PBEsol": -10}}, "VASP's_error_in_b_in_HSE06_percent": 0}}}, "about_the_shells": "No symmetry was imposed on the runs. The approximate point group has those of the crystal's operations that keep the nearby atoms within 0.07 Å (0.2 Å in a flexible network, if its bonds match), and the main spins and their couplings within 15%, in HSE06 or on a mesh if one was run. Spins and tensors are averaged over it, since the supercell and its k-point often have less symmetry than the defect. Where they split like nuclei by more than that, the group found is too low. A shell is the nuclei of one element that lie about as far from the defect's middle and whose principal values match within about 5% of the largest, by symmetry or by chance. Its values are their mean, and its place, neighbours and axis are those of one of them. Only the defect's own atoms, those with the most spin and the most strongly coupled are given, and none that lies nearly as close to the defect's image in the next cell. The values are for one frozen structure, whose spin can be gathered on fewer atoms than ESR finds. A real centre that hops or tunnels between like distortions shows their average, and one on another of the host's sites may differ.", "approximate_point_group": "C1", "shells": [{"nucleus": "¹⁴N", "count": 1, "role": "the defect's own and the one with the most spin in HSE06", "place_Å": "-0.66 -0.32 0.40", "neighbours": "2 O at 1.32 to 1.35 Å and 1 Al at 1.94 Å", "spin_on_each_atom": {"HSE06": 0.582, "DD-PBE0": 0.573, "r²SCAN": 0.565, "PBEsol": 0.521}, "spin_in_its_sphere_in_HSE06": {"s": 0.022, "p": 0.415}, "isotropic_a_MHz": {"HSE06": 44.4, "DD-PBE0": 41.1, "r²SCAN": 55.4, "PBEsol": 27.3}, "core's_part_of_a_in_HSE06_MHz": -34.6, "axial_b_MHz": {"HSE06": 35.5, "DD-PBE0": 34.9, "r²SCAN": 35.3, "PBEsol": 30.9}, "principal_values_in_HSE06_MHz": [115, 9.51, 8.19], "axis_of_b_in_HSE06": "-0.45 0.87 0.22", "quadrupole_coupling_eQVzz/h_MHz": {"HSE06": 4.79, "DD-PBE0": 4.8, "r²SCAN": 4.85, "PBEsol": 4.74}, "η_in_HSE06": 0.48}, {"nucleus": "²⁷Al", "count": 1, "role": "the defect's own", "place_Å": "-0.02 1.50 0.14", "from_the_nearest_atom_with_the_most_spin_Å": 1.94, "neighbours": "4 O at 1.79 to 1.90 Å, 1 N at 1.94 Å, 1 Hf at 2.92 Å and 1 Zr at 2.92 Å", "spin_on_each_atom": {"HSE06": 0.017, "DD-PBE0": 0.017, "r²SCAN": 0.015, "PBEsol": 0.018}, "spin_in_its_sphere_in_HSE06": {"s": 0.004, "p": 0.008, "d": 0.005}, "isotropic_a_MHz": {"HSE06": 31.5, "DD-PBE0": 32.7, "r²SCAN": 29.7, "PBEsol": 37.6}, "axial_b_MHz": {"HSE06": 5.23, "DD-PBE0": 5.25, "r²SCAN": 4.96, "PBEsol": 5.17}, "principal_values_in_HSE06_MHz": [41.9, 26.5, 25.9], "axis_of_b_in_HSE06": "0.45 0.88 -0.17", "quadrupole_coupling_eQVzz/h_MHz": {"HSE06": 13.0, "DD-PBE0": 12.9, "r²SCAN": 12.5, "PBEsol": 12.4}, "η_in_HSE06": 0.75}, {"nucleus": "¹⁷O", "count": 1, "place_Å": "-1.75 -0.56 -0.30", "from_the_nearest_atom_with_the_most_spin_Å": 1.32, "neighbours": "1 N at 1.32 Å, 1 Zr at 2.17 Å and 1 Hf at 2.51 Å", "spin_on_each_atom": {"HSE06": 0.223, "DD-PBE0": 0.225, "r²SCAN": 0.223, "PBEsol": 0.231}, "spin_in_its_sphere_in_HSE06": {"s": 0.004, "p": 0.177}, "isotropic_a_MHz": {"HSE06": -23.3, "DD-PBE0": -20.7, "r²SCAN": -33.2, "PBEsol": -9.92}, "core's_part_of_a_in_HSE06_MHz": 32.4, "axial_b_MHz": {"HSE06": -40.7, "DD-PBE0": -40.6, "r²SCAN": -40.2, "PBEsol": -39.3}, "principal_values_in_HSE06_MHz": [-105, 18.5, 16.3], "axis_of_b_in_HSE06": "-0.48 0.83 0.30", "quadrupole_coupling_eQVzz/h_MHz": {"HSE06": -11.6, "DD-PBE0": -11.5, "r²SCAN": -11.5, "PBEsol": -10.7}, "η_in_HSE06": 0.32}, {"nucleus": "¹⁷O", "count": 1, "place_Å": "-0.82 -0.60 1.71", "from_the_nearest_atom_with_the_most_spin_Å": 1.35, "neighbours": "1 N at 1.35 Å and 2 Hf at 2.22 to 2.30 Å", "spin_on_each_atom": {"HSE06": 0.119, "DD-PBE0": 0.122, "r²SCAN": 0.124, "PBEsol": 0.132}, "spin_in_its_sphere_in_HSE06": {"s": 0.002, "p": 0.087}, "isotropic_a_MHz": {"HSE06": -12.6, "DD-PBE0": -11.5, "r²SCAN": -20.4, "PBEsol": -6.32}, "core's_part_of_a_in_HSE06_MHz": 16.1, "axial_b_MHz": {"HSE06": -22.4, "DD-PBE0": -22.5, "r²SCAN": -22.9, "PBEsol": -22.4}, "principal_values_in_HSE06_MHz": [-57.3, 10.7, 8.8], "axis_of_b_in_HSE06": "-0.32 0.89 0.34", "quadrupole_coupling_eQVzz/h_MHz": {"HSE06": -13.2, "DD-PBE0": -13.1, "r²SCAN": -13.0, "PBEsol": -12.2}, "η_in_HSE06": 0.54}, {"nucleus": "¹⁷⁷Hf", "count": 1, "place_Å": "-2.52 0.58 2.71", "from_the_nearest_atom_with_the_most_spin_Å": 3.1, "neighbours": "7 O at 2.06 to 2.30 Å", "spin_on_each_atom": {"HSE06": 0.01, "DD-PBE0": 0.01, "r²SCAN": 0.011, "PBEsol": 0.012}, "spin_in_its_sphere_in_HSE06": {"p": 0.002, "d": 0.006}, "isotropic_a_MHz": {"HSE06": 19.9, "DD-PBE0": 20.2, "r²SCAN": 21.1, "PBEsol": 22.5}, "axial_b_MHz": {"HSE06": 2.8, "DD-PBE0": 2.88, "r²SCAN": 2.89, "PBEsol": 3.28}, "principal_values_in_HSE06_MHz": [25.5, 17.2, 17.0], "axis_of_b_in_HSE06": "0.75 -0.51 -0.43"}, {"nucleus": "¹⁷⁷Hf", "count": 1, "place_Å": "0.21 -2.27 2.75", "from_the_nearest_atom_with_the_most_spin_Å": 3.17, "neighbours": "7 O at 2.10 to 2.25 Å", "spin_on_each_atom": {"HSE06": 0.004, "DD-PBE0": 0.005, "r²SCAN": 0.005, "PBEsol": 0.006}, "spin_in_its_sphere_in_HSE06": {"p": 0.001, "d": 0.004}, "isotropic_a_MHz": {"HSE06": 12.6, "DD-PBE0": 13.1, "r²SCAN": 13.9, "PBEsol": 15.4}, "axial_b_MHz": {"HSE06": 1.27, "DD-PBE0": 1.32, "r²SCAN": 1.26, "PBEsol": 1.52}, "principal_values_in_HSE06_MHz": [15.1, 11.4, 11.2], "axis_of_b_in_HSE06": "-0.48 0.73 -0.48"}, {"nucleus": "⁹¹Zr", "count": 1, "place_Å": "-2.91 -2.32 0.25", "from_the_nearest_atom_with_the_most_spin_Å": 3.01, "neighbours": "7 O at 2.09 to 2.30 Å", "spin_on_each_atom": {"HSE06": 0.002, "DD-PBE0": 0.002, "r²SCAN": 0.003, "PBEsol": 0.004}, "spin_in_its_sphere_in_HSE06": {"s": 0.001, "d": 0.001}, "isotropic_a_MHz": {"HSE06": -3.74, "DD-PBE0": -3.99, "r²SCAN": -3.61, "PBEsol": -4.57}, "axial_b_MHz": {"HSE06": -1.05, "DD-PBE0": -1.09, "r²SCAN": -1.13, "PBEsol": -1.3}, "principal_values_in_HSE06_MHz": [-5.84, -2.82, -2.56], "axis_of_b_in_HSE06": "0.63 0.63 -0.46", "quadrupole_coupling_eQVzz/h_MHz": {"HSE06": 22.0, "DD-PBE0": 21.9, "r²SCAN": 21.5, "PBEsol": 21.6}, "η_in_HSE06": 0.57}, {"nucleus": "¹⁷O", "count": 1, "place_Å": "-1.35 1.96 1.42", "from_the_nearest_atom_with_the_most_spin_Å": 2.59, "neighbours": "1 Al at 1.90 Å, 1 Zr at 2.16 Å and 2 Hf at 2.22 to 2.27 Å", "spin_on_each_atom": {"HSE06": 0.011, "DD-PBE0": 0.011, "r²SCAN": 0.012, "PBEsol": 0.013}, "spin_in_its_sphere_in_HSE06": {"p": 0.008}, "isotropic_a_MHz": {"HSE06": -0.66, "DD-PBE0": -0.58, "r²SCAN": -1.28, "PBEsol": -0.13}, "core's_part_of_a_in_HSE06_MHz": 1.4, "axial_b_MHz": {"HSE06": -2.11, "DD-PBE0": -2.12, "r²SCAN": -2.32, "PBEsol": -2.23}, "principal_values_in_HSE06_MHz": [-4.89, 1.57, 1.34], "axis_of_b_in_HSE06": "-0.34 0.66 0.67", "quadrupole_coupling_eQVzz/h_MHz": {"HSE06": -2.06, "DD-PBE0": -2.04, "r²SCAN": -2.02, "PBEsol": -1.94}, "η_in_HSE06": 0.46}], "agreement_between_methods": {"about": "Each is against HSE06. The overlap is 1 − Σ|s − s′|/Σ(|s| + |s′|) over all atoms, and is 1 where their spins are the same. The counts and the mean are over the shells above that have a principal value of 5 MHz or more in HSE06, and the mean is of the changes' sizes, in the principal value whose axis lies nearest to that of HSE06's largest. DD-PBE0 has nearly HSE06's share of exact exchange in this host, so their agreement is little test.", "DD-PBE0": {"overlap_of_the_atoms'_spins": 0.99, "shells_with_the_same_sign_of_a": "7 of 7", "same_strongest_shell": true, "mean_change_in_the_largest_principal_value_percent": 3}, "r²SCAN": {"overlap_of_the_atoms'_spins": 0.98, "shells_with_the_same_sign_of_a": "7 of 7", "same_strongest_shell": true, "mean_change_in_the_largest_principal_value_percent": 8}, "PBEsol": {"overlap_of_the_atoms'_spins": 0.94, "shells_with_the_same_sign_of_a": "7 of 7", "same_strongest_shell": true, "mean_change_in_the_largest_principal_value_percent": 17}}, "host_crystal": {"space_group": "Pc", "primitive_cell_Å": ["0.0000 5.0511 0.0000", "-0.0077 0.0000 5.0781", "5.2654 0.0000 -0.0080"], "supercell_matrix": [[-2, 1, -1], [1, -2, -1], [-1, -2, 1]], "nearest_image_Å": 12.5}, "run_times": ["a rough start in PBEsol or PBEsol+U, an HSE06 relaxation, and the couplings in HSE06 and then in the three other methods, in VASP (144 atoms): 19,812 s on 16 vCPUs (AMD EPYC)."]}